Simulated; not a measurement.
{"formula": "SrCrO4", "space_group": "P2_1/c", "property": "relaxed structure and ground state", "method": {"name": "MS2", "program": "VASP 6.6.1", "in_general": "The crystal is relaxed with density functional theory in VASP, a plane-wave PAW code, using MS2, a meta-GGA functional, with spin. DFT starts from a learned potential's guess (PET-MAD or PET-OMat) where that lies near the starting structure, and from the starting structure too where the guess goes far. A few collinear magnetic orders are tried wherever a moment survives, and the relaxation keeps the starting symmetry unless such an order lowers it. All this is at 0 K, for perfectly ordered crystals, without zero-point energy, spin–orbit coupling, a Hubbard U or long-range dispersion forces. VASP gives the energies, forces and stresses, and our own optimiser moves the atoms and the cell, with the stress corrected for the finite cutoff. In our tests, runs on one structure settled in states up to 0.17 eV per atom apart, and volumes were up to 8% too small."}, "structure": {"cell": {"a": 6.727, "b": 7.405, "c": 8.584, "beta": 126.38}, "sites": [["Sr", "4e", 0.1726, 0.1576, 0.2731], ["Cr", "4e", 0.31, 0.665, 0.1966], ["O", "4e", 0.1174, 0.6621, 0.6184], ["O", "4e", 0.1977, 0.5044, 0.2559], ["O", "4e", 0.3306, 0.6014, 0.0241], ["O", "4e", 0.4096, 0.2203, 0.1216]], "relaxed_in": "MS2", "starting_structure": "a measured one from the Crystallography Open Database", "before_relaxation": {"space_group": "P2_1/c", "cell": {"a": 6.741, "b": 7.375, "c": 8.591, "beta": 126.77}, "sites": [["Sr", "4e", 0.1699, 0.159, 0.2719], ["Cr", "4e", 0.3108, 0.6649, 0.1977], ["O", "4e", 0.1177, 0.6627, 0.6201], ["O", "4e", 0.2022, 0.5055, 0.2584], ["O", "4e", 0.3275, 0.6012, 0.0256], ["O", "4e", 0.4105, 0.2179, 0.1224]]}}, "values": {"volume_Å3_per_atom": 14.34, "density_g_per_cm3": 3.93, "formation_energy_eV_per_atom": -2.401, "band_gap_eV": 3.1, "least_direct_gap_eV": 3.13, "magnetic_order": "none"}, "measured": ["Measured at an unlisted temperature: a = 6.741 Å, b = 7.375 Å, c = 8.591 Å and β = 126.77° (Effenberger and Pertlik, Zeitschrift für Kristallographie, 1986; COD 9014695). The relaxed volume is 0.6% larger. In the measured cell, the relaxed fractional coordinates put every atom within 0.03 Å of its measured place."], "notes_on_the_results": {"notes": ["Relaxed SrCrO₄: space group P2_1/c, 24 atoms in the primitive cell, 14.34 Å³ per atom, 3.93 g/cm³", "Neighbours: Sr has 9 O at 2.58 to 2.93 Å [1 more O at 3.30 Å]. Cr has 4 O (1 at 1.63, 2 at 1.64 and 1 at 1.65 Å) [CrO₄ tetrahedron, angles 106 to 112°]. O1 has 1 Cr at 1.65 Å and 3 Sr (1 at 2.63, 1 at 2.71 and 1 at 2.93 Å). O2 has 1 Cr at 1.64 Å and 2 Sr at 2.58 and 2.61 Å. O3 has 1 Cr at 1.64 Å and 2 Sr at 2.60 and 2.73 Å. O4 has 1 Cr at 1.63 Å and 2 Sr at 2.58 and 2.63 Å. The shortest Sr–Cr distance is 3.33 Å.", "Formation energy: −2.401 eV per atom, from fcc Sr (space group Fm-3m), antiferromagnetic bcc Cr (space group Im-3m) and O₂ molecules.", "Magnetism: no moments survive from a start with parallel spins.", "Band gap (MS2): 3.10 eV, indirect, from the zone-boundary point k = (0.5, 0, 0) to a point near k = (0.1, 0.17, 0.13). The least direct gap is 3.13 eV, at a point near k = (0.5, 0.09, 0). Here k is in the reciprocal axes of the conventional cell."]}, "run_times": {"this_calculation": ["The learned potential PET-OMat, first guess at the structure, which DFT may not use (24 atoms): 11 s on 4 vCPUs (AMD EPYC).", "VASP, MS2 single point (24 atoms, 16 k-points, spin-polarised, light settings): 17 min on 4 vCPUs (AMD EPYC).", "VASP, MS2 single point (24 atoms, 60 k-points): 7.2 min on 16 vCPUs (Intel Xeon).", "The learned potential PET-OMat, finite-difference Hessian to precondition DFT's relaxation (24 atoms): 12 s on 4 vCPUs (AMD EPYC).", "VASP, MS2 relaxation (24 atoms, 16 k-points, 4 steps): 11 min on 16 vCPUs (Intel Xeon).", "VASP, MS2 single point with band energies (24 atoms, 36 k-points, bands at 151 k-points): 33 min on 16 vCPUs (AMD EPYC).", "Together these used 15 vCPU-hours."]}}